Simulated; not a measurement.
{"formula": "Mg2Cu2Al3", "space_group": "C2/m", "property": "optical response and colour of a metal", "method": {"name": "r²SCAN", "program": "dft", "known_error": "In our tests on 21 metals, its reflectance near 633 nm missed the measured one by 4 percentage points in the median, but by 19 to 28 in copper, TiN and AuAl₂, and in an earlier test by 38 in VN."}, "notes": ["The spectrum is that of independent particles, without local fields or spin–orbit coupling. The free electrons' damping isn't calculated, but taken as 0.1 eV. The transitions between bands are smeared by 0.1 eV, and their lifetimes, which would smooth peaks and dips, are left out.", "A reflectance is a flat surface's at normal incidence, and the colour is that of its mirror reflection in daylight. They and ε are means over polarisations. The film is free-standing and has that mean ε, and the sunlight is AM1.5G. The sphere is far smaller than the wavelength, and a value for a range is a mean over photon energy. The dip is the lowest clear local minimum from 390 to 750 nm, and its place is only rough.", "r²SCAN puts the filled d bands of Cu too high, so any transitions from them begin too low, in a true metal by some tenths of an eV.", "The lowest plasmon is taken as the first energy at which ε₁ rises through zero with an ε₂ under 2, or under 5 if that zero is sharp. The strongest peak of energy loss can lie far higher. Over 8 eV ε₁ often grazes zero, so the plasmon can be many eV wide, and another zero could have counted. Its energy hasn't been tested against measurement."], "values": {"unscreened_plasma_energy_of_free_electrons_eV": 6.63, "least_unscreened_plasma_energy_over_polarisations_eV": 5.97, "polarisation_of_plasmon_and_onset": "in the direction in which the crystal conducts best", "lowest_plasmon_eV": 14.38, "interband_onset_eV": null, "reflectance_percent": {"450 nm": 68, "550 nm": 64, "633 nm": 66, "650 nm": 66}, "permittivity_at_633_nm": {"ε1": -8.3, "ε2": 29}, "dip_in_reflectance": {"wavelength_nm": 520, "reflectance_percent": 63}, "interband_ε2": {"0.5 eV": 42, "0.75 eV": 45, "1 eV": 38, "1.25 eV": 29, "1.5 eV": 29, "2 eV": 28, "3 eV": 17, "5 eV": 3.6}, "plasmonic_quality_−ε1/ε2_at_633_nm": 0.29, "colour_CIELAB": {"L*": 84, "a*": 3, "b*": -3, "C*": 4}, "sunlight_absorbed_by_an_opaque_piece_percent": 29, "daylight_through_a_10_nm_film_percent": 16, "width_of_hyperbolic_range_eV": 0.0, "absorption_of_a_small_sphere_in_water_um2_per_um3": {"400 to 700 nm": 10, "700 to 1350 nm": 3.8}, "mean_interband_ε2_from_800_to_2500_nm": 36}, "structure": {"cell": {"a": 9.391, "b": 4.043, "c": 6.652, "beta": 115.9}, "sites": [["Mg", "4i", 0.3509, 0, 0.2117], ["Cu", "4i", 0.3691, 0, 0.8005], ["Al", "2a", 0, 0, 0], ["Al", "4i", 0.1297, 0, 0.4451]], "relaxed_in": "r²SCAN", "starting_structure": "a calculated one from the Alexandria database"}, "ground_state": {"method": "r²SCAN", "program": "dft", "energy_above_hull_meV_per_atom": 28, "magnetic_order": "none"}, "notes_on_the_results": {"notes": ["The free electrons' plasma energy is 6.63 eV (7.0 at 14° from c, 6.9 along b and 6.0 at 40° from a). The plasmon is given for light polarised in the direction in which the crystal conducts best. With the transitions between bands, the lowest plasmon lies at 14.38 eV, where that polarisation's ε₁ rises through zero and ε₂, with the free electrons' part, is 0.40.", "For light polarised in the direction in which the crystal conducts best, the ε₂ of the transitions between bands is already over 1 at 0.3 eV, the lowest energy that is looked at, so no onset is given. A clear window, in which it stays under 1 just above the plasmon, is looked for only where the plasmon lies under 5 eV.", "At 633 nm, depending on the polarisation, the reflectance runs from 62 to 68%, a contrast of 5 points by the unrounded values.", "The absorption of a small sphere of it in water has no strong, clear peak between 0.5 and 5 eV, but rises to 108 μm² per μm³ by 5 eV. The sphere's plasmon needs ε₁ near −3.5 and a small ε₂.", "From 1.31 eV to 1.78 eV, ε₁ is negative for one polarisation and positive for another. But to count as hyperbolic it has to be larger in size than ε₂ in both, and no such range is 0.05 eV wide. Within that stretch it comes nearest at 1.60 eV, where ε is −19 + 25i at 30° from a and 3.6 + 37i at 55° from c."]}, "run_times": {"this_property": ["r²SCAN single point with independent-particle optics (7 atoms, 525 k-points, 70 bands, k·p interpolation between the k-points): 78 s on 4 vCPUs (AMD EPYC)."]}}